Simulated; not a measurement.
{"formula": "Ba2TeS4", "space_group": "P2_1/m", "property": "effective masses", "method": {"name": "r²SCAN+rVV10 without spin–orbit coupling or phonons, as the bare bands' conductivity masses, averaged over each edge's carriers at 300 K", "program": "The DFT code and BoltzTraP2 26.3.1", "known_error": "In our tests against HSE06 with spin–orbit coupling, r²SCAN's mean masses were 8% off for the electrons of 12 semiconductors and 13% off for the holes of nine, which were mostly too light."}, "notes": ["A carrier's mass is the harmonic mean over directions.", "The distance to the next band is the least at one k-point, among the states within 0.1 eV of the edge.", "Spin–orbit coupling on its heavy atoms can change the masses markedly.", "Coordinates of k are in the reciprocal axes of the conventional cell.", "The remaining notes are on the crystal's structure and ground state.", "The gap in r²SCAN+rVV10 is typically 20 to 30% too narrow, by our tests."], "values": {"electron_mass_mₑ": 0.69, "electron_masses_by_direction_mₑ": {"along b": 0.35, "at 19° from [101]": 1.2, "at 5° from [10−1]": 1.6}, "electron_density_of_states_mass_mₑ": 0.81, "effective_density_of_conduction_states_at_300_K_per_cm3": 1.8e+19, "conduction_bottom_at": "zone-boundary point k = (0, 0, 0.5)", "distance_to_the_next_conduction_band_eV": 0.29, "hole_mass_mₑ": 1.6, "hole_masses_by_direction_mₑ": {"at 5° from [101]": 0.66, "at 19° from [10−1]": 5.0, "along b": 10}, "hole_density_of_states_mass_mₑ": 3.0, "effective_density_of_valence_states_at_300_K_per_cm3": 1.3e+20, "valence_top_at": "zone-boundary point k = (0, 0, 0.5)", "distance_to_the_next_valence_band_eV": 0.0}, "structure": {"cell": {"a": 7.162, "b": 6.627, "c": 8.965, "beta": 108.8}, "sites": [["Ba", "2e", 0.096, 0.25, 0.4153], ["Ba", "2e", 0.727, 0.25, 0.9377], ["Te", "2e", 0.5358, 0.25, 0.3425], ["S", "2e", 0.1999, 0.25, 0.0945], ["S", "2e", 0.8107, 0.25, 0.6142], ["S", "4f", 0.3143, 0.0132, 0.7531]], "relaxed_in": "r²SCAN+rVV10", "starting_structure": "a calculated one from the Alexandria database"}, "ground_state": {"method": "r²SCAN+rVV10", "program": "dft", "energy_above_hull_meV_per_atom": 59, "magnetic_order": "none"}, "run_times": {"this_property": ["r²SCAN+rVV10 single point with band energies, 6 runs (14 atoms, 24 k-points): from 8 s (bands at 48 k-points) to 29 s (bands at 320 k-points) on 16 vCPUs (AMD EPYC), summing to 2.0 min.", "BoltzTraP2, band interpolation and Boltzmann transport (14 atoms, 7 bands, 814 irreducible k-points): 41 s on 4 vCPUs (AMD EPYC).", "Together these used 34 vCPU-minutes."]}}